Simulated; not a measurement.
{"material": "amorphous SiO₂/largely crystalline HfO₂ with an oxide layer of Lu, at 3.6×10¹⁴ cations/cm²", "family": "thinner and thicker dipole layers between amorphous silica and largely crystalline hafnia", "design": {"dopant": "Lu", "codopant": null, "share": 50, "cations": 4}, "added_cations_1e14_per_cm2": {"Lu": 3.63}, "method": "Learned potentials made this structure. NEP89 quenched the two films, and PET-MAD relaxed them, and then, with every mass set to 25 u, melted the middle of the stack at 5000 K, held it at 3200 K for 4.5 ps, cooled it to 1400 K in 9 ps and then to 100 K, and relaxed it. r²SCAN at 500 eV (PAW, Γ point, dipole correction) then relaxed it for up to 12 steps, towards 0.12 eV/Å. Atoms tagged 0 stayed where the potentials put them, and those tagged 2 moved as one body. The undoped stacks' and crystalline oxides' values were calculated beforehand in the DFT code, with the same PAW files. A threshold shift is the vacuum step of a blank, which is the same stack with a layer of HfO₂, less this stack's. The blank's layer has as many cations as this one. What HSE06 adds to the blank is taken from a blank with eight. No cell was tested for whether bonds still join the silica to the hafnia.", "check_against_measurements": "At this dose the method failed its check. With La, Al and Y, mean shifts from the blank were 0.165 V off, where predicting no shift gives 0.166, though the three came out in the measured order. From the stack with no layer, which wasn't the check's zero, they were 0.05 V off. The measured values were interpolated or scaled from other doses, and the other elements and quantities are unchecked at this one. No measured shift was compared for Lu.", "limits": "There is no silicon channel, gate metal or fixed charge, and the layer was put at the interface by hand. The potentials have no explicit long-range electrostatics. PET-MAD's energies favour large dipoles more than r²SCAN's do, so it probably exaggerates differences between layers. The slab's free faces can set its gap. The melt's height is fixed by an assumed volume for each oxide, which the added thickness mostly repeats.", "note": "This is one small glass. Its step scatters from glass to glass by 0.6 to 1.2 V, depending on the layer, so only the mean of many is a prediction. A state's shares are as the DFT code divides it among the atoms, and another division would give other shares.", "zero_of_the_shifts": "The blank only adds HfO₂ to HfO₂, which should shift nothing, yet its vacuum step lies 0.21 ± 0.05 V from that of the stack with no layer, for an unknown cause. So the zero of these shifts is unsure by about that much, and those from the blank were mostly more negative than the measured ones. This layer's mean shift is negative from the blank and positive from the stack with no layer, so the calculation doesn't show which way it moves a threshold.", "threshold_shift_of_all_cells_V": {"mean": -0.047, "standard_error": 0.087, "cells": 128, "mean_from_the_stack_with_no_layer": 0.166}, "r2SCAN": {"vacuum_step_hafnia_less_silica_eV": -2.67, "slab_gap_eV": 3.062, "highest_filled_state_shares": {"Si": 0.04, "O": 0.91, "Hf": 0.0, "Lu": 0.05}, "lowest_empty_state_shares": {"Si": 0.0, "O": 0.39, "Hf": 0.61, "Lu": 0.0}, "threshold_shift_V": 2.068, "largest_force_left_eV_per_angstrom": 0.113, "dopants": {"Lu": {"effective_coordination_number": 4.72, "oxygen_bond_angstrom": 2.169, "share_of_its_oxygens_on_Si": 0.61, "share_of_its_oxygens_on_Hf": 0.44}}, "Si_O_Si_bridges": 40, "oxygens_on_one_Si": 16, "O_O_bonds": 0}, "structure_from_the_learned_potentials": {"cell_angstrom": [10.5, 10.5, 28.0], "elements": "Si Si O O O O O Si O O Si O O O Si O O O Si O O Si Si O O O O Si O O O O Si O Si O Si O Si O O O O O Si O Si Si Si O O Si Si O O O O O O Si O O O O O Si O Si Si O Si O O O O Hf O Hf Hf Hf O O O O O O Hf Hf Hf O O O Hf Hf Hf O O O O O Hf O O O O Hf Hf O O Hf O Hf O O O Hf Hf O O O Hf Hf O O Hf O Hf Hf O Hf O Hf O O O O O O O O O O O O O O Lu O O O Lu Lu O Lu", "tags": "0001110101000000110010010001101100011110110111111000000001011011000101102221221221121121121221121121222211112222121212121211112221221111111122221111111111", "positions_angstrom": [[7.484, 8.54, 6.264], [7.099, 0.85, 6.253], [1.597, 6.34, 5.922], [6.968, 2.037, 11.652], [3.963, 6.498, 11.185], [5.8, 10.292, 11.96], [4.735, 9.194, 8.931], [1.918, 9.901, 12.673], [6.748, 2.186, 5.386], [1.311, 9.898, 14.259], [2.865, 2.581, 6.389], [6.34, 3.605, 7.497], [8.898, 7.745, 6.311], [1.711, 3.65, 5.952], [1.023, 4.974, 6.563], [5.766, 0.5, 7.152], [7.362, 6.124, 15.185], [5.007, 7.888, 14.012], [5.43, 6.338, 6.028], [4.28, 2.982, 5.749], [3.612, 4.427, 9.676], [6.027, 9.98, 8.403], [9.657, 0.68, 8.083], [10.172, 4.516, 10.038], [5.428, 6.012, 7.643], [2.886, 7.628, 7.879], [1.308, 4.886, 8.165], [2.57, 7.344, 11.195], [9.813, 6.722, 14.356], [9.919, 5.189, 6.372], [6.811, 0.278, 9.559], [1.357, 6.452, 10.535], [6.574, 5.019, 8.28], [10.076, 2.051, 8.877], [5.82, 3.424, 5.956], [9.885, 1.959, 11.299], [6.966, 0.518, 11.139], [1.142, 1.007, 16.55], [8.383, 6.027, 13.828], [6.456, 7.503, 5.598], [4.161, 1.86, 10.282], [9.776, 1.375, 14.56], [7.07, 8.876, 7.812], [2.092, 8.172, 12.609], [4.684, 4.999, 10.756], [6.134, 5.053, 9.868], [5.335, 3.313, 15.339], [0.23, 0.303, 15.261], [9.83, 0.284, 11.003], [3.097, 2.569, 7.989], [2.08, 8.963, 5.793], [1.762, 10.338, 6.623], [2.645, 7.499, 6.274], [8.332, 1.097, 7.273], [2.472, 10.2, 8.067], [7.482, 9.965, 5.452], [10.321, 6.966, 8.322], [2.635, 8.684, 10.281], [4.007, 6.961, 5.585], [0.542, 5.757, 9.316], [3.074, 0.447, 12.611], [2.395, 1.121, 5.868], [9.687, 10.256, 9.447], [1.682, 2.772, 10.271], [0.201, 0.15, 6.952], [9.241, 6.435, 7.201], [7.943, 5.784, 7.892], [0.097, 2.925, 10.11], [3.154, 8.936, 8.801], [0.591, 10.138, 11.737], [3.17, 2.867, 9.568], [5.884, 4.93, 5.3], [5.505, 4.114, 20.683], [5.507, 7.615, 20.677], [8.032, 0.621, 20.878], [0.836, 7.776, 14.833], [8.029, 7.619, 20.875], [4.248, 0.614, 22.261], [5.392, 0.463, 18.575], [9.498, 4.117, 22.273], [2.778, 7.611, 20.868], [6.214, 3.492, 16.799], [6.303, 5.767, 18.809], [0.258, 0.627, 20.679], [10.046, 9.399, 15.758], [8.877, 7.947, 17.634], [4.25, 4.112, 22.266], [7.939, 9.457, 16.561], [2.367, 5.878, 16.897], [5.538, 2.366, 22.641], [8.404, 10.347, 11.681], [0.254, 4.115, 20.69], [9.498, 7.618, 22.262], [7.972, 2.247, 17.505], [10.443, 4.131, 18.522], [3.099, 2.36, 22.695], [4.155, 2.064, 18.42], [4.857, 4.82, 15.022], [0.29, 9.369, 22.624], [6.615, 0.632, 16.998], [1.666, 9.365, 21.156], [0.256, 7.613, 20.679], [2.782, 0.618, 20.87], [3.099, 9.362, 22.682], [6.695, 2.381, 19.072], [0.232, 0.739, 18.537], [5.269, 3.909, 18.583], [4.106, 6.896, 17.142], [8.348, 5.873, 22.694], [9.502, 0.619, 22.264], [5.509, 0.625, 20.682], [1.662, 2.365, 21.169], [1.491, 2.342, 18.936], [5.538, 9.366, 22.628], [8.874, 4.014, 17.098], [6.914, 5.867, 21.166], [2.628, 2.574, 17.107], [8.03, 4.118, 20.887], [9.412, 5.81, 18.872], [3.1, 5.868, 22.692], [5.293, 7.852, 18.533], [6.917, 9.369, 21.165], [9.443, 2.388, 18.943], [4.776, 4.05, 12.025], [5.331, 6.697, 15.396], [7.747, 6.967, 12.712], [4.247, 7.612, 22.256], [1.662, 5.862, 21.169], [8.351, 9.368, 22.693], [0.054, 7.542, 18.607], [0.288, 5.869, 22.64], [6.914, 2.369, 21.171], [1.232, 4.083, 16.877], [6.688, 9.346, 19.073], [0.941, 9.399, 18.998], [7.517, 9.509, 14.731], [8.623, 4.479, 13.486], [3.591, 4.37, 17.702], [9.066, 0.5, 17.446], [1.468, 5.905, 18.933], [8.35, 2.367, 22.7], [5.538, 5.866, 22.633], [0.29, 2.364, 22.643], [2.778, 4.114, 20.884], [3.95, 2.466, 15.619], [2.3, 6.443, 15.002], [6.654, 8.691, 13.084], [4.156, 9.46, 18.398], [0.988, 7.407, 16.847], [6.282, 2.543, 14.291], [4.708, 1.91, 12.27], [7.937, 6.017, 17.308], [6.436, 7.857, 16.869], [8.262, 2.5, 13.339]]}, "structure_after_r2SCAN": {"cell_angstrom": [10.5, 10.5, 28.0], "elements": "Si Si O O O O O Si O O Si O O O Si O O O Si O O Si Si O O O O Si O O O O Si O Si O Si O Si O O O O O Si O Si Si Si O O Si Si O O O O O O Si O O O O O Si O Si Si O Si O O O O Hf O Hf Hf Hf O O O O O O Hf Hf Hf O O O Hf Hf Hf O O O O O Hf O O O O Hf Hf O O Hf O Hf O O O Hf Hf O O O Hf Hf O O Hf O Hf Hf O Hf O Hf O O O O O O O O O O O O O O Lu O O O Lu Lu O Lu", "tags": "0001110101000000110010010001101100011110110111111000000001011011000101102221221221121121121221121121222211112222121212121211112221221111111122221111111111", "positions_angstrom": [[7.484, 8.54, 6.264], [7.099, 0.85, 6.253], [1.597, 6.34, 5.922], [6.94, 1.954, 11.587], [4.012, 6.436, 11.159], [5.82, 10.175, 11.899], [4.735, 9.194, 8.931], [1.919, 9.745, 12.613], [6.748, 2.186, 5.386], [1.281, 9.672, 14.174], [2.865, 2.581, 6.389], [6.34, 3.605, 7.497], [8.898, 7.745, 6.311], [1.711, 3.65, 5.952], [1.023, 4.974, 6.563], [5.766, 0.5, 7.152], [7.358, 5.772, 14.995], [4.907, 7.556, 13.863], [5.43, 6.338, 6.028], [4.28, 2.982, 5.749], [3.644, 4.37, 9.682], [6.027, 9.98, 8.403], [9.657, 0.68, 8.083], [10.156, 4.496, 10.032], [5.428, 6.012, 7.643], [2.886, 7.628, 7.879], [1.308, 4.886, 8.165], [2.605, 7.244, 11.143], [9.791, 6.491, 14.139], [9.919, 5.189, 6.372], [6.859, 0.236, 9.542], [1.38, 6.383, 10.508], [6.574, 5.019, 8.28], [10.076, 2.051, 8.877], [5.82, 3.424, 5.956], [9.914, 1.905, 11.304], [6.99, 0.432, 11.116], [1.068, 0.609, 16.439], [8.371, 5.77, 13.633], [6.456, 7.503, 5.598], [4.112, 1.769, 10.266], [9.671, 1.057, 14.537], [7.07, 8.876, 7.812], [2.076, 8.014, 12.572], [4.726, 4.925, 10.75], [6.159, 5.032, 9.869], [5.284, 2.96, 15.231], [0.149, -0.042, 15.152], [9.858, 0.237, 10.974], [3.097, 2.569, 7.989], [2.08, 8.963, 5.793], [1.762, 10.338, 6.623], [2.645, 7.499, 6.274], [8.332, 1.097, 7.273], [2.472, 10.2, 8.067], [7.482, 9.965, 5.452], [10.321, 6.966, 8.322], [2.667, 8.63, 10.292], [4.007, 6.961, 5.585], [0.519, 5.736, 9.3], [3.095, 0.265, 12.6], [2.395, 1.121, 5.868], [9.697, 10.229, 9.426], [1.68, 2.765, 10.28], [0.201, 0.15, 6.952], [9.241, 6.435, 7.201], [7.943, 5.784, 7.892], [0.099, 2.912, 10.114], [3.154, 8.936, 8.801], [0.607, 10.044, 11.686], [3.164, 2.828, 9.564], [5.884, 4.93, 5.3], [5.376, 3.648, 20.502], [5.379, 7.148, 20.496], [7.904, 0.154, 20.696], [0.845, 7.466, 14.626], [7.901, 7.152, 20.693], [4.12, 0.148, 22.08], [5.32, 0.004, 18.374], [9.37, 3.65, 22.091], [2.65, 7.145, 20.686], [6.164, 3.094, 16.676], [6.231, 5.315, 18.666], [0.129, 0.161, 20.498], [9.986, 9.026, 15.576], [8.854, 7.471, 17.394], [4.121, 3.646, 22.085], [7.894, 8.998, 16.363], [2.311, 5.454, 16.642], [5.41, 1.9, 22.459], [8.439, 10.32, 11.686], [0.126, 3.648, 20.508], [9.37, 7.151, 22.08], [7.91, 1.786, 17.327], [10.379, 3.685, 18.315], [2.97, 1.894, 22.514], [4.081, 1.612, 18.236], [4.783, 4.463, 14.951], [0.162, 8.902, 22.442], [6.557, 0.176, 16.814], [1.538, 8.898, 20.975], [0.128, 7.147, 20.498], [2.654, 0.151, 20.689], [2.971, 8.896, 22.5], [6.613, 1.91, 18.894], [0.154, 0.289, 18.374], [5.177, 3.458, 18.422], [4.052, 6.464, 16.928], [8.22, 5.406, 22.513], [9.373, 0.152, 22.083], [5.381, 0.158, 20.5], [1.534, 1.898, 20.988], [1.407, 1.91, 18.776], [5.41, 8.899, 22.447], [8.812, 3.554, 16.903], [6.786, 5.4, 20.985], [2.566, 2.158, 16.947], [7.902, 3.651, 20.705], [9.348, 5.357, 18.676], [2.972, 5.401, 22.511], [5.198, 7.398, 18.346], [6.789, 8.902, 20.983], [9.367, 1.944, 18.755], [4.806, 3.958, 12.01], [5.326, 6.342, 15.203], [7.684, 6.689, 12.529], [4.119, 7.145, 22.075], [1.534, 5.395, 20.987], [8.223, 8.901, 22.511], [0.017, 7.084, 18.394], [0.16, 5.403, 22.459], [6.786, 1.902, 20.99], [1.17, 3.654, 16.674], [6.593, 8.888, 18.905], [0.862, 8.944, 18.836], [7.434, 9.031, 14.548], [8.693, 4.24, 13.298], [3.507, 3.948, 17.562], [8.988, 0.025, 17.32], [1.387, 5.45, 18.738], [8.222, 1.9, 22.519], [5.41, 5.399, 22.452], [0.162, 1.898, 22.462], [2.65, 3.647, 20.702], [3.904, 2.092, 15.466], [2.198, 6.015, 14.763], [6.505, 8.379, 12.852], [4.082, 9.01, 18.184], [1.004, 7.036, 16.654], [6.271, 2.255, 14.186], [4.708, 1.784, 12.228], [7.86, 5.55, 17.139], [6.384, 7.424, 16.717], [8.29, 2.273, 13.234]]}, "run_times": ["melt and quench of 2 cells with the learned potential PET-MAD, 64 runs (154 atoms): 1,735 to 4,875 s each on 4 vCPUs (AMD EPYC, Intel Xeon).", "r²SCAN relaxation, 128 runs (154 atoms): 93 to 988 s each on 16 vCPUs (AMD EPYC, Intel Xeon).", "HSE06 single point, 4 runs (154 atoms): 385 to 633 s each on 16 vCPUs (AMD EPYC, Intel Xeon)."]}